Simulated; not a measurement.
{"formula": "RbTaO3", "space_group": "C2/m", "property": "point defect", "of": {"defect": "Cl on O's site", "site": ["O", "4i", 0.3315, 0, 0.909]}, "method": {"name": "r²SCAN supercell at one k-point, searched from several starting structures in PBEsol, corrected for its size, and set against HSE06's band edges", "program": "VASP 6.6.1, with our DFT code for the band edges and the permittivity, and pydefect 0.10.1 for the correction"}, "notes": ["Only the nearest neighbours are listed, so longer bonds may be left out. In such a compound of Ta, HSE06's gap may be too wide as well as too narrow, and the levels' depths err with it. The edges' error also passes into the formation energies of charged states, and of those with a shallow or localised carrier.", "The remaining notes are on the crystal's structure and ground state.", "In a wide-gap oxide of Ti, V, Nb, Ta, Mo or W, the gap in r²SCAN is typically 0 to 15% below the measured edge of absorption, by our tests."], "caution": "Some of these results are doubtful; see the notes after them.", "values": {"host_band_gap_eV": 5.13, "stable_charges": [1, 0, -1], "transition_levels": [{"charges": "+1/0", "above_valence_band_eV": 4.25, "below_conduction_band_eV": 0.88, "kind": "electron localised at the defect"}, {"charges": "0/-1", "above_valence_band_eV": null, "below_conduction_band_eV": null}], "formation_energy_with_fermi_level_at_valence_band_top_eV": {"+1": -2.58, "0": 1.67, "-1": 6.69}, "formation_energy_with_fermi_level_in_mid_gap_eV": -0.02, "growth_for_these_energies": {"favours_the_defect": "most", "chemical_potentials_from_elements_at_0_K_eV": {"Cl": -3.6, "O": -4.47}, "in_equilibrium_with": ["elemental Ta", "solid Rb₃Ta₅O₁₄ from the Materials Project", "solid RbCl from the Materials Project"]}, "unpaired_electrons": {"+1": 0, "0": 1, "-1": 0}, "capture_of_a_carrier": {"charge_before": 0, "captures": "hole", "zero_phonon_line_eV": 4.25, "relaxation_energy_eV": 1.05, "mean_phonon_energy_meV": 75, "huang_rhys_factor": 14.0, "classical_barrier_to_nonradiative_capture_eV": 2.44, "emission_peak_if_radiative_eV": 3.2, "emission_width_at_300_K_eV": 0.7}}, "structure": {"cell": {"a": 9.614, "b": 8.52, "c": 8.169, "beta": 95.06}, "sites": [["Rb", "4g", 0, 0.234, 0], ["Rb", "4i", 0.3382, 0, 0.2608], ["Ta", "4h", 0, 0.1894, 0.5], ["Ta", "4i", 0.2604, 0, 0.6959], ["O", "4i", 0.1227, 0, 0.448], ["O", "4i", 0.3315, 0, 0.909], ["O", "8j", 0.1135, 0.34, 0.3977], ["O", "8j", 0.1197, 0.1672, 0.7111]], "relaxed_in": "r²SCAN", "starting_structure": "a measured one from the Crystallography Open Database"}, "ground_state": {"method": "r²SCAN", "program": "our DFT code", "energy_above_hull_meV_per_atom": 0, "magnetic_order": "none"}, "notes_on_the_results": {"notes": ["Charges from +1 to −1 were calculated, in a supercell of 60 atoms whose images lie 9.6 Å apart. There, at one mean-value k-point, away from Γ, VASP relaxed twelve defect structures with PBEsol, and then, with r²SCAN, the best at each charge that the defect held. A relaxation stops, often at its first step in the second functional, once it is predicted to gain under 4 meV more in the first or 8 meV in the second, and that gain is counted. One that runs out of steps may have up to 50 meV left. The size correction (after Kumagai and Oba) uses a static permittivity of 8 to 22 by axis. Of three sites it is on the one that is lowest at a charge of +1, by 0.53 and 0.93 eV in PBEsol. Its other charges were started only there, and on another site its levels may differ. Of the four sites that O has, only three were calculated.", "Aligned by the mean electrostatic potential, HSE06's valence-band top lies 0.73 eV below r²SCAN's, and its conduction-band bottom 0.31 eV above r²SCAN's, whose gap is 4.10 eV with the supercell's settings. These values leave out spin–orbit coupling, which narrows the ground state's gap by 0.03 eV. Unless it is said below, a deep level stays put while those edges move, so its depth changes by that edge's shift.", "At the level (+1/0) the electron is localised on a single Ta (one with 1 Cl and 5 O neighbours). Its energy is taken from the orbital that it fills, in the distorted cell with that orbital empty, since r²SCAN would spread it out, and moves with the conduction-band bottom from r²SCAN to HSE06. The level (0/−1) isn't settled, since if the localised electron comes out too deep, it comes out too near the conduction band. The crossing (+1/−1) doesn't depend on that, and lies 4.63 eV above the valence-band top.", "At a charge of +1, it has 1 Ta at 2.46 Å and 4 Rb at 2.95 to 3.50 Å, where O had 1 Ta at 1.81 Å and 4 Rb at 2.85 to 3.58 Å. At a charge of −1, it has 1 Ta at 2.52 Å and 4 Rb at 2.97 to 3.49 Å, where O had 1 Ta at 1.81 Å and 4 Rb at 2.85 to 3.58 Å, and one Rb atom has moved 0.7 Å away from the defect's site. At a charge of 0 the defect has the localised electron. 61% of its orbital is on one Ta, with 10% on another Ta and 6% on one O nearby. The first Ta's 5 bonds to O, of 1.94 to 1.98 Å, lengthen by between 0.00 and 0.10 Å, and its bond to Cl, of 2.46 Å, hardly changes.", "At a charge of 0 the defect can capture a hole from the valence-band top, which frees 4.25 eV. The atoms then move, by 3.1 amu^½ Å in mass-weighted distance, and give 1.05 eV to phonons, so the emission peaks at 3.20 eV. Of that relaxation, 0.41 eV is the correction for the cell's size, mostly for the ions' polarisation beyond it. The motion and its forces are only those within the cell. By the forces that set off that motion, the phonons' mean energy is 75 meV, and so the Huang–Rhys factor is 14. That makes the band 0.66 eV wide at half its height in the cold, and 0.70 eV at 300 K. The two states' parabolas cross 2.4 eV up, which is the classical barrier to capture without light. Any error in HSE06's gap passes into these energies. Stiff modes rule the phonons' mean energy, so the Huang–Rhys factor is a lower bound. The hole is taken from its band's edge, though by this method it first traps itself in this crystal, by 0.85 eV, which would lower the zero-phonon line by as much. In our tests in GaN, this method's emission peaks were 0.15 to 0.9 eV too low.", "At a charge of −1 the extra electrons spread widely from each of the search's usual starting structures that settled in PBEsol, whose conduction band lies too low. So three distorted starting structures were relaxed again at a k-point where that band lies 0.08 eV higher. The lowest structure that kept those electrons localised was relaxed in r²SCAN at the usual k-point, and kept them there too.", "By this method an electron also traps itself in the perfect crystal, by 0.36 eV, so no more than the rest of its depth binds it to the defect.", "These numbers aren't settled, and are only for information. Counted from the valence-band top, the runs put the level (0/−1) at 5.02 eV.", "Cl₂ and O₂ are taken as no richer than at 1000 K and 1 bar, and all else is at 0 K. With the Fermi level less than 2.58 eV above the valence-band top its energy is below zero, so it would form until it had pushed the Fermi level back. The supercell's shape and volume were held, and the strain around this Cl reaches its images, so the formation energies may be too high or too low."], "on_the_method": {"known_error": "Twenty donors' levels were 0.15 eV from measured ones on average, but the seven deeper than 0.1 eV were 0.4 off and the worst 1.4; formation energies were 0.5 eV off for Schottky and Frenkel pairs, nearly all in halides, and a like calculation of neutral oxygen vacancies was 0.8 eV off."}}, "run_times": {"this_property": ["Our DFT code, r²SCAN single point (20 atoms, 32 k-points): 14 s on 4 vCPUs (Intel Xeon 6975P-C).", "Our DFT code, HSE06 single point with band energies (20 atoms, 18 k-points, bands at 4 k-points): 80 s on 16 vCPUs (AMD EPYC).", "Our DFT code, r²SCAN single point with band energies (20 atoms, 75 k-points, bands at 4 k-points): 17 s on 4 vCPUs (Intel Xeon Platinum 8488C).", "Our DFT code, r²SCAN DFPT Γ-point phonons, permittivity and Born charges with their ground state (20 atoms, 32 k-points, further k-points of its own for the field's response): 31 s on 16 vCPUs (AMD EPYC).", "pydefect, finite-size charge corrections, 15 runs: 2 to 4 s each on 4 vCPUs (AMD EPYC), summing to 45 s.", "Its runs, timed or not, include those on the perfect crystal, and any on an element, but not those behind its hull of competing phases."]}}